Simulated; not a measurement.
{"formula": "SrCd2As2", "space_group": "P-3m1", "property": "surface energy and band edges", "of": {"face": "(1 0 -1 1)", "termination": "Cd, with As at 0.74 Å beneath it as cut"}, "method": {"name": "r²SCAN+rVV10 on a slab, with HSE06 for the band edges that are marked so", "program": "dft", "known_error": "In our tests on ten faces, ionisation energies were on average 0.4 eV off in HSE06 and 0.8 in r²SCAN, and up to 1.1 and 1.7 too low (MgO), and seven faces' affinities 0.3 and 0.4 eV off on average, and up to 0.9 and 1.2; the surface energy is untested."}, "notes": ["The slab is bare and stoichiometric. A learned potential (PET-OMat) chose its cut and starting positions, from which r²SCAN+rVV10 relaxed it, with its middle held. A reconstruction may have been missed."], "caution": "The crystal's structure or ground state is in some doubt; see the notes after the results.", "structure": {"cell": {"a": 4.454, "c": 7.401}, "sites": [["Sr", "1a", 0, 0, 0], ["Cd", "2d", "1/3", "2/3", 0.3682], ["As", "2d", "1/3", "2/3", 0.7499]], "relaxed_in": "r²SCAN+rVV10", "starting_structure": "a calculated one from the Materials Project", "slab": {"atoms": 35, "thickness_A": 23.9, "surface_cell": {"a": 4.45, "b": 8.64, "gamma": 75.1}}}, "values": {"surface_energy_J_per_m2": 0.59, "ionisation_energy_eV": 3.93, "electron_affinity_eV": 3.24, "ionisation_energy_hse06_eV": 4.01, "electron_affinity_hse06_eV": 3.08, "gap_at_face_eV": 0.69, "tensile_surface_stress_averaged_over_directions_N_per_m": 0.4, "outer_atoms_move_out_from_slab_middle_A": {"Cd": -0.5}}, "ground_state": {"method": "r²SCAN+rVV10", "program": "dft", "energy_above_hull_meV_per_atom": 0, "magnetic_order": "none"}, "notes_on_the_results": {"notes": ["The cut breaks 5.4 Cd–As (2.72 Å) and 5.4 Sr–As (3.17 Å) bonds per nm², besides 2.7 Cd–Cd (3.23 Å) contacts, for the two new faces together.", "The remaining notes are on the crystal's structure and ground state.", "At its size, the gap in r²SCAN+rVV10 is typically 20 to 40% too narrow, by our tests, and can be under half the real one."]}, "run_times": {"this_property": ["The learned potential PET-OMat, first guess at the structure, which DFT may not use (5 atoms): 14 s on 4 vCPUs (AMD EPYC).", "The learned potential PET-OMat, screening and relaxations of candidate slabs, 3 runs (at most 128 atoms): from 28 s (1 face) to 2.9 min (12 faces) on 16 vCPUs, summing to 4.4 min.", "r²SCAN+rVV10 relaxation in a fixed cell (25 atoms, 15 k-points, cell with vacuum, 4 steps): 46 s on 4 vCPUs (Intel Xeon 6975P-C).", "r²SCAN+rVV10 single point, 4 runs: from 6 s (5 atoms, 280 k-points) to 62 s (25 atoms, 28 k-points, cell with vacuum) on 4 vCPUs, summing to 92 s.", "r²SCAN+rVV10 relaxation in a fixed cell, 6 runs (cell with vacuum): from 15 s (15 atoms, 25 k-points, 2 steps) to 82 s (80 atoms, 9 k-points, 4 steps) on 16 vCPUs, summing to 4.2 min.", "r²SCAN+rVV10 relaxation in a fixed cell (10 atoms, 25 k-points, cell with vacuum, 4 steps): 16 s on 4 vCPUs (AMD EPYC).", "r²SCAN+rVV10 single point, 8 runs: from 10 s (10 atoms, 156 k-points) to 80 s (80 atoms, 12 k-points, cell with vacuum) on 16 vCPUs, summing to 4.4 min.", "r²SCAN+rVV10 single point, 4 runs (cell with vacuum): from 9 s (10 atoms, 16 k-points) to 33 s (25 atoms, 8 k-points) on 4 vCPUs (AMD EPYC), summing to 71 s.", "r²SCAN+rVV10 single point with band energies, 4 runs (cell with vacuum): from 8 s (15 atoms, 49 k-points, bands at 16 k-points) to 2.7 min (80 atoms, 12 k-points, bands at 14 k-points) on 16 vCPUs (AMD EPYC), summing to 5.4 min.", "r²SCAN+rVV10 single point with band energies, 2 runs (5 atoms, bands at 1 k-point): 5 s (144 k-points) and 6 s (196 k-points) on 4 vCPUs (AMD EPYC).", "HSE06 single point (5 atoms, 144 k-points): 13 s on 16 vCPUs (Intel Xeon).", "HSE06 single point, 4 runs (cell with vacuum): from 11 s (10 atoms, 16 k-points) to 3.9 min (60 atoms, 4 k-points) on 16 vCPUs (AMD EPYC), summing to 7.7 min.", "Together these used 7.3 vCPU-hours.", "These runs were for 4 cuts of its faces together."]}}